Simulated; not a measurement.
{"formula": "NbFe4Ir", "space_group": "F-43m", "property": "electric field gradients and quadrupole couplings", "method": {"name": "r²SCAN", "program": "dft", "known_error": "In our tests on 74 crystals, none a known magnet or with a U, 83 quadrupole couplings lay typically 10% from the measured ones, but small ones can be far off, and in four salts with nearly degenerate d orbitals Fe's Mössbauer splittings were mostly 1.6 to 3 times too large."}, "notes": ["The gradients are for atoms at rest. Vzz is the tensor's principal value of largest size.", "Spin–orbit coupling is left out, which can move the gradients at and beside Ir. In our tests it moved some heavy elements' by next to nothing, and Bi's in Bi₂Se₃ by over half.", "The gradients are those of the magnetic state, whose order, uneven filling of the orbitals or slight distortion can give a site a gradient or an asymmetry that the structure's symmetry forbids. Where it makes a site's atoms differ, the largest is given.", "The remaining notes are on the crystal's structure and ground state.", "r²SCAN puts the magnetic metals Cr, Fe and Co too low in energy beside many of their compounds, so one that has been made can seem unstable, most of all where that element is among its competing phases.", "r²SCAN can give a metal moments that are too large, or that the real one lacks, and can choose the wrong order."], "structure": {"cell": {"a": 6.784}, "sites": [["Nb", "4a", 0, 0, 0], ["Fe", "16e", 0.6248, 0.6248, 0.6248], ["Ir", "4c", 0.25, 0.25, 0.25]], "relaxed_in": "r²SCAN", "starting_structure": "a calculated one from the Alexandria database"}, "values": {"sites": {"Nb": {"Vzz_1e21_V_per_m2": 0.0}, "Fe": {"Vzz_1e21_V_per_m2": -4.91, "asymmetry": 0.0, "Vzz_axis": "along ⟨111⟩"}, "Ir": {"Vzz_1e21_V_per_m2": 0.0}}}, "ground_state": {"method": "r²SCAN", "program": "dft", "energy_above_hull_meV_per_atom": 67, "magnetic_order": "ferrimagnetic"}, "notes_on_the_results": {"notes": ["Among the atoms of Fe, Vzz lies along 4 different directions.", "By Löwdin's projections, Fe's d orbitals hold 6.75 electrons, and dxy + dx²−y² − (dxz + dyz)/2 − dz² is −0.10, with z along the axis of Vzz. These counts move charge from anions to cations, so they compare only between sites with like neighbours, and to about 0.03 electron. A positive imbalance makes Vzz more positive, but uneven p orbitals, which aren't counted, often outweigh it."]}, "run_times": {"this_property": ["r²SCAN single point with electric field gradients (6 atoms, 17×17×17 k-mesh, spin-polarised): 39 s on 16 vCPUs (AMD EPYC).", "r²SCAN single point with electric field gradients (6 atoms, 13×13×13 k-mesh, spin-polarised): 74 s on 4 vCPUs (AMD EPYC).", "r²SCAN single point (6 atoms, 11×11×11 k-mesh, spin-polarised): 46 s on 4 vCPUs (AMD EPYC).", "Together these used 18 vCPU-minutes."]}}